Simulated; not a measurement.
{"formula": "BaHf(PO4)2", "space_group": "C2/m", "property": "point defect", "of": {"defect": "Al on Hf's site"}, "method": {"name": "HSE06 supercell at one k-point, with the atoms held where r²SCAN left them after a search in PBEsol, and corrected for its size", "program": "VASP 6.6.1, with our DFT code for the band gap and the permittivities, and pydefect 0.10.1 for the correction", "known_error": "Only two deep acceptors' levels were checked, which were 0.06 and 0.13 eV deeper than measured; it binds localised holes less deeply than our study in r²SCAN, by up to 2 eV in the widest gaps."}, "notes": ["Charges from +1 to −1 were calculated, in a supercell of 48 atoms whose images lie 9.5 Å apart. There, at one mean-value k-point, away from Γ, VASP relaxed eight defect structures with PBEsol, and then, with r²SCAN, the best at each charge that the defect held. A relaxation stops, often at its first step in the second functional, once it is predicted to gain under 4 meV more in the first or 8 meV in the second, and that gain is counted. One that runs out of steps may have up to 50 meV left. The size correction (after Kumagai and Oba) uses a static permittivity of 8.1 to 17.8 by axis.", "Only the nearest neighbours are listed, so longer bonds may be left out.", "The remaining notes are on the crystal's structure and ground state.", "The gap in r²SCAN is typically 20 to 30% too narrow, by our tests."], "caution": "Some of these results are doubtful; see the notes after them.", "structure": {"cell": {"a": 8.546, "b": 5.313, "c": 7.892, "beta": 93.46}, "sites": [["Ba", "2a", 0, 0, 0], ["Hf", "2c", 0, 0, 0.5], ["P", "4i", 0.3636, 0, 0.719], ["O", "4i", 0.2282, 0, 0.5828], ["O", "4i", 0.313, 0, 0.8991], ["O", "8j", 0.0349, 0.2637, 0.3111]], "relaxed_in": "r²SCAN", "starting_structure": "a calculated one from the Materials Project"}, "values": {"host_band_gap_eV": 6.82, "stable_charges": [0, -1], "further_charges_may_be_stable": true, "transition_levels": [{"charges": "0/-1", "above_valence_band_eV": 0.92, "below_conduction_band_eV": 5.9}]}, "ground_state": {"method": "r²SCAN", "program": "our DFT code", "energy_above_hull_meV_per_atom": 0, "magnetic_order": "none"}, "notes_on_the_results": {"notes": ["VASP then ran HSE06 on two of the defect's structures and on the perfect cell, with the atoms held. Those are the states that were stable in r²SCAN or might become so, and the hybrid hasn't tested any other charge. The valence-band top is the perfect cell's highest level, moved by r²SCAN's step from its k-point to the true top, and the gap of 6.8 eV is HSE06's by our DFT code. These values leave out spin–orbit coupling, which narrows the ground state's gap by 0.02 eV.", "As the Fermi level rises through the gap, the defect's charge goes from 0 to −1. (0/−1) lies 0.92 eV above the valence-band top and 5.90 eV below the conduction-band bottom. No positive state was found to be stable in the gap (but no starting structure put a second hole into the first one's distortion).", "Counting from the valence-band top, the study from r²SCAN's energies, in the same gap, has (0/−1) at 1.85 eV. That study's energy at a charge of 0 isn't plain r²SCAN's, whose self-interaction tends to spread a carrier. The trapped hole's energy is taken from its orbital, as calculated in the same structure without that carrier.", "At a charge of −1, it has 6 O at 1.87 to 1.94 Å, where Hf had 6 O at 2.02 to 2.08 Å. At a charge of 0, with one unpaired electron and 86% of the atoms' spin on two O, it has 6 O at 1.85 to 2.14 Å, where Hf had 6 O at 2.02 to 2.08 Å.", "With self-interaction taken out, the study in r²SCAN traps a hole 1.85 eV from the valence-band top, at a charge of 0. Methods can differ by half an eV or more on such a carrier, even on one structure.", "HSE06 often makes so wide a gap too narrow, by a few tenths of an eV or, in the widest, by over 2 eV, so levels may lie further from one edge or both than is given, and one just inside the true gap may be missed."]}, "run_times": {"this_property": ["Our DFT code, r²SCAN single point (12 atoms, 48 k-points): 9 s on 4 vCPUs (AMD EPYC).", "Our DFT code, HSE06 single point with band energies (12 atoms, 30 k-points, bands at 3 k-points): 56 s on 16 vCPUs (AMD EPYC).", "Our DFT code, r²SCAN single point with band energies (12 atoms, 108 k-points, bands at 4 k-points): 10 s on 4 vCPUs (AMD EPYC).", "Our DFT code, r²SCAN DFPT Γ-point phonons, permittivity and Born charges with their ground state (12 atoms, 48 k-points, further k-points of its own for the field's response): 26 s on 16 vCPUs (AMD EPYC).", "pydefect, finite-size charge corrections, 15 runs: 2 s each on 4 vCPUs (AMD EPYC), summing to 30 s.", "Its runs, timed or not, include those on the perfect crystal, and the semilocal search for the defect's structures."]}}